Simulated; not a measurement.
{"formula": "Hf5TiRu4", "space_group": "P4/mmm", "property": "Bader charges", "method": {"name": "r²SCAN, with Bader's analysis of the density", "program": "our DFT code", "known_error": "In our tests on over 100 crystals, our DFT code's and VASP's mean charges of an element differed by 0.01 e in the median, and by about 0.3 e at most, in perchlorates, where our DFT code's match a calculation with all the electrons."}, "notes": ["Sites are numbered by element in the order of the structure's list, and are given only where an element's atoms differ by 0.05 e or more.", "A Bader charge is not an oxidation state: in a salt it's usually smaller, and in an alloy it also counts how the atoms share the space.", "Our own script averages the atoms' charges, and gives any maximum of the density on a bond between two like atoms of a non-metal or metalloid to those atoms.", "Electrons between the atoms, as in an electride, count as an atom's unless the density has a maximum there.", "The values leave out spin–orbit coupling.", "The remaining notes are on the crystal's structure and ground state.", "r²SCAN can give a metal moments that are too large, or that the real one lacks, and can choose the wrong order."], "values": {"mean_charges_e": {"Hf": 1.26, "Ti": 0.26, "Ru": -1.64}, "charges_of_unlike_sites_e": {"Hf1": 1.58, "Hf2": 1.57, "Hf3": 0.78, "Ru1": -1.59, "Ru2": -1.69}, "mean_basin_volumes_Å3": {"Hf": 14.6, "Ti": 15.8, "Ru": 21.4}}, "structure": {"cell": {"a": 3.24, "c": 16.621}, "sites": [["Hf", "1a", 0, 0, 0], ["Hf", "2g", 0, 0, 0.1946], ["Hf", "2g", 0, 0, 0.3884], ["Ti", "1d", 0.5, 0.5, 0.5], ["Ru", "2h", 0.5, 0.5, 0.0971], ["Ru", "2h", 0.5, 0.5, 0.291]], "relaxed_in": "r²SCAN", "starting_structure": "a calculated one from the Alexandria database"}, "ground_state": {"method": "r²SCAN", "program": "our DFT code", "energy_above_hull_meV_per_atom": 18, "magnetic_order": "antiferromagnetic"}, "run_times": {"this_property": ["Our DFT code, r²SCAN single point with Bader charges (20 atoms, 256 k-points, spin-polarised): 81 s on 16 vCPUs (AMD EPYC)."]}}